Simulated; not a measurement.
{"formula": "AgScSe2", "space_group": "P-3m1", "property": "point defect", "of": {"defect": "Sc vacancy"}, "method": {"name": "HSE06 supercell at one k-point, with the atoms held where r²SCAN left them after a search in PBEsol, and corrected for its size", "program": "VASP 6.6.1, with our DFT code for the band gap and the permittivities, and pydefect 0.10.1 for the correction"}, "notes": ["Charges from +1 to −3 were calculated, in a supercell of 48 atoms whose images lie 10.2 Å apart. There, at one mean-value k-point, away from Γ, VASP relaxed 17 defect structures with PBEsol, and then, with r²SCAN, the best at each charge that the defect held. A relaxation stops, often at its first step in the second functional, once it is predicted to gain under 4 meV more in the first or 8 meV in the second, and that gain is counted. One that runs out of steps may have up to 50 meV left. The size correction (after Kumagai and Oba) uses a static permittivity of 16 to 27 by axis.", "At a charge of −1 or above, the vacancy's holes can bond the anions around it in many ways. So further starting structures brought those anions together, or moved one towards the empty site. The most promising new structures, if any, were also relaxed in r²SCAN, and count where it finds them clearly lower. A still lower one isn't ruled out.", "Only the nearest neighbours are listed, so longer bonds may be left out.", "The remaining notes are on the crystal's structure and ground state.", "r²SCAN puts Cu's and Ag's filled d levels too high, so such a compound's gap is typically 0.6 to 1.1 eV too narrow, and can close."], "caution": "Some of these results are doubtful; see the notes after them.", "values": {"host_band_gap_eV": 1.52, "further_charges_may_be_stable": true}, "structure": {"cell": {"a": 3.896, "c": 6.627}, "sites": [["Ag", "1a", 0, 0, 0], ["Sc", "1b", 0, 0, 0.5], ["Se", "2d", "1/3", "2/3", 0.2683]], "relaxed_in": "r²SCAN", "starting_structure": "a calculated one from the Materials Project"}, "ground_state": {"method": "r²SCAN", "program": "our DFT code", "energy_above_hull_meV_per_atom": 0, "magnetic_order": "none"}, "notes_on_the_results": {"notes": ["VASP then ran HSE06 on five of the defect's structures and on the perfect cell, with the atoms held. Those are the states that were stable in r²SCAN or might become so, and the hybrid hasn't tested any other charge. The valence-band top is the perfect cell's highest level, moved by r²SCAN's step from its k-point to the true top, and the gap of 1.5 eV is HSE06's by our DFT code.", "As the Fermi level rises through the gap, the defect's charge goes from +1 to −3. (+1/−3) lies 0.20 eV above the valence-band top and 1.32 eV below the conduction-band bottom. It takes more than one electron at once (negative U), and there the charge 0 lies 0.09 eV higher, −1 lies 0.06 eV higher and −2 lies 0.10 eV higher by a hydrogen-like estimate.", "Counting from the valence-band top, the study from r²SCAN's energies, in the same gap, has (+1/−2) at 0.05 eV; (−2/−3) shallow, about 0.096 eV from the valence-band top by a hydrogen-like model.", "At a charge of −3, its 6 nearest Se (at first 2.72 Å away) move about 0.1 Å outwards, and its 2 nearest Ag (at first 3.31 Å away) move about 0.3 Å inwards. At a charge of +1, one Se atom nearby moves 2.1 Å towards the site, and then has 3 Se at 2.48 to 2.91 Å.", "In HSE06 some of the charge is in a band at a charge of −2, so that state is left out.", "These further numbers aren't settled. A state at a charge of −2 isn't counted, since some of the charge is in a band. If it is counted, then by HSE06's own states, at +1, 0, −1, −2 and −3, (+1/−2) lies 0.18 eV above the valence-band top, and (−2/−3) lies 0.27 eV above the valence-band top. The energy of so spread a hole depends on the cell. At its one k-point, the perfect crystal's highest filled level lies 0.38 eV below the valence-band top, and the hole gains up to 0.13 eV by exchange with itself.", "The study in r²SCAN has these doubts, which the hybrid hasn't tested. With the Fermi level at the valence-band top, Ag on Sc's site and a distant vacancy of Ag together cost 0.6 eV less, so there this vacancy may turn into such a pair.", "A charge of −2 came out stable in r²SCAN, and here its energy is only an estimate, so the level that skips it may be false."], "on_the_method": {"known_error": "This sort of defect wasn't checked systematically, but donors' levels deeper than 0.1 eV were 0.3 eV from measured ones on average, and anion vacancies' 0.5 eV."}}, "run_times": {"this_property": ["Our DFT code, r²SCAN single point (4 atoms, 144 k-points): 5 s on 4 vCPUs (AMD EPYC).", "Our DFT code, HSE06 single point with band energies (4 atoms, 196 k-points, bands at 3 k-points): 34 s on 16 vCPUs (AMD EPYC).", "Our DFT code, r²SCAN single point with band energies (4 atoms, 243 k-points, bands at 4 k-points): 5 s on 4 vCPUs (AMD EPYC).", "Our DFT code, r²SCAN DFPT Γ-point phonons, permittivity and Born charges with their ground state (4 atoms, 196 k-points, 405-point k-mesh for the density and further k-points of its own for the field's response): 72 s on 4 vCPUs (AMD EPYC).", "pydefect, finite-size charge corrections, 24 runs: 2 to 3 s each on 4 vCPUs, summing to 50 s.", "Its runs, timed or not, include those on the perfect crystal, and the semilocal search for the defect's structures."]}}